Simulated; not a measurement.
{"formula": "SrCuMnTe3", "space_group": "Cmcm", "property": "magnetic ground state among collinear orders", "method": {"name": "r²SCAN+rVV10", "program": "dft", "known_error": "On metals of V to Ni other than oxides and halides in our tests, it told rightly whether a magnet has a net moment or is an antiferromagnet in 82 of 96, made strong magnets' net moments 14% too large on average, and gave moments to 13 of 22 that have no magnetic order. Its competing phases and elements may have used any of our builds. Put on one zero, their energies agreed within 0.13 meV per atom in nine of ten, but about one magnetic run in fifty ended in another state."}, "notes": ["The moments are spins alone, and a site's is that within a sphere whose radius is about 0.4 of its atom's shortest bond.", "A label such as Te1 counts that element's sites, in the structure's order.", "The values with spin–orbit coupling rest on a further run, with no atom moved and the spins started along c. All the others leave it out.", "The polarisation is averaged over about 0.1 eV.", "Moments that are too large can reverse the polarisation's sign, as they do in iron.", "In our tests, without rVV10, r²SCAN made most magnetic metals' net moments too large, a few by over half. A weak moment can be several times too large, and even a large one may not be real."], "caution": "Some of these results are doubtful; see the notes after them.", "structure": {"cell": {"a": 4.226, "b": 13.844, "c": 10.757}, "sites": [["Sr", "4c", 0, 0.2422, 0.25], ["Cu", "4c", 0, 0.5404, 0.25], ["Mn", "4a", 0, 0, 0], ["Te", "4c", 0, 0.9326, 0.25], ["Te", "8f", 0, 0.3619, 0.5441]], "relaxed_in": "r²SCAN+rVV10", "starting_structure": "a calculated one from the Alexandria database"}, "values": {"magnetic_order": "ferromagnetic", "kind_of_order_is_decided_in_this_method": true, "net_moment_μB_per_formula_unit": 4.06, "magnetisation_T": 0.3, "site_moments_μB": {"Cu": -0.05, "Mn": 4.24, "Te1": -0.06, "Te2": -0.06}, "spin_polarisation_at_fermi_level_percent": 77, "with_spin_orbit": {"sizes_of_spin_moments_μB": {"Mn": 4.25}, "net_spin_moment_μB_per_formula_unit": 4.17}, "without_it_on_the_same_k_points": {"sizes_of_spin_moments_μB": {"Mn": 4.24}, "net_spin_moment_μB_per_formula_unit": 4.09}, "list_of_orders": [{"order": "parallel spins", "energy_meV_per_magnetic_atom": 0}, {"order": "spins opposed in none of the Mn–Mn pairs at 4.23 Å, half at 5.38 Å and none at 7.24 Å", "energy_meV_per_magnetic_atom": 13.5}, {"order": "spins opposed in none of the Mn–Mn pairs at 4.23 Å, all at 5.38 Å and none at 7.24 Å", "energy_meV_per_magnetic_atom": 20}, {"order": "spins opposed in none of the Mn–Mn pairs at 4.23 Å, none at 5.38 Å and all at 7.24 Å", "energy_meV_per_magnetic_atom": 54}]}, "ground_state": {"method": "r²SCAN+rVV10", "program": "dft", "energy_above_hull_meV_per_atom": 73}, "notes_on_the_results": {"notes": ["By their coarse meshes of k-points, the list's energies can be several meV off.", "The pairs that Te bridges at over 140° are Mn–Te–Mn at 5.38 Å (142°).", "This is the lowest state found from nine collinear starts. The list's distances and energies, per Mn, are from rougher runs with fewer k-points, on the structure relaxed from parallel spins. With the two compared states relaxed and with the full k-points, the best other state (spins opposed in none of the pairs at 4.23 Å, all at 5.38 Å and none at 7.24 Å) lies 13.3 meV per Mn higher. The list leaves out further states, from +56 up.", "It isn't a half-metal: the minority spin has a gap of 0.71 eV, but the Fermi level lies 0.27 eV below it."]}}